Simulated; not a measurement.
{"formula": "Hg3Te2IBr", "space_group": "C2/m", "property": "band gap", "method": {"name": "HSE06, without phonons or spin–orbit coupling, but for the values that name the coupling", "program": "dft", "known_error": "In our tests on 150 semiconductors to which it gave 1 to 4 eV, HSE06 missed the measured gap by 0.3 eV on average, and was up to about 1 eV too narrow in ionic ones."}, "notes": ["The change that spin–orbit coupling makes to the gap is from HSE06 made self-consistent with it.", "HSE06's band edges weren't searched for again with the coupling, so its gap with that may really be narrower.", "In our tests on 16 gaps under 4 eV, HSE06 with the coupling was 0.2 eV narrower than measured on average, and it can be 1 eV narrower in an ionic crystal.", "Coordinates of k are in the reciprocal axes of the conventional cell."], "caution": "The crystal's structure or ground state is in some doubt; see the notes after the results.", "structure": {"cell": {"a": 18.485, "b": 9.467, "c": 10.607, "beta": 90.1}, "sites": [["Hg", "4e", 0.25, 0.25, 0], ["Hg", "4g", 0, 0.2265, 0], ["Hg", "4i", 0.227, 0, 0.2905], ["Hg", "4i", 0.4783, 0, 0.7239], ["Hg", "8j", 0.1247, 0.2097, 0.7082], ["Te", "8j", 0.0203, 0.2156, 0.2524], ["Te", "8j", 0.2305, 0.2813, 0.2513], ["I", "4i", 0.3768, 0, 0.4721], ["I", "4i", 0.3803, 0, 0.0323], ["Br", "4i", 0.1246, 0, 0.5056], ["Br", "4i", 0.1308, 0, 0.9786]], "relaxed_in": "r²SCAN+rVV10", "starting_structure": "a calculated one from the Materials Project"}, "values": {"band_gap_eV": 2.05, "gap_type": "indirect", "valence_top_at": "zone-boundary point k = (1, 0, 0)", "conduction_bottom_at": "Γ", "least_direct_gap_eV": 2.14, "least_direct_gap_at": "Γ", "band_gap_with_spin_orbit_eV": 1.91, "least_direct_gap_with_spin_orbit_eV": 2.03}, "ground_state": {"method": "r²SCAN+rVV10", "program": "dft", "energy_above_hull_meV_per_atom": 3, "band_gap_eV": 1.48, "band_gap_with_spin_orbit_eV": 1.35, "magnetic_order": "none"}, "notes_on_the_results": {"notes": ["The remaining notes are on the crystal's structure and ground state.", "The crystal's relaxation began in space group C2 with 28 atoms in the primitive cell, and ended within 0.03 Å of the higher symmetry of space group C2/m.", "The ground state's band edges weren't searched for again with spin–orbit coupling, so its gap with that may be too wide."]}, "run_times": {"this_property": ["HSE06 single point with band energies, 2 runs (28 atoms): 59 s (9 k-points, bands at 5 k-points) and 94 s (6 k-points, bands at 1 k-point) on 32 vCPUs.", "HSE06+SOC single point with band energies (28 atoms, 6 k-points, bands at 1 k-point): 10 min on 32 vCPUs (Intel Xeon).", "Together these used 6.7 vCPU-hours."]}}